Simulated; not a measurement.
{"formula": "RaSrF4", "space_group": "I4_1/amd", "property": "band gap", "method": {"name": "HSE06, without phonons or spin–orbit coupling, but for the values that name the coupling", "program": "dft"}, "notes": ["The change that spin–orbit coupling makes to the gap is from HSE06 made self-consistent with it.", "Coordinates of k are in the reciprocal axes of the conventional cell.", "The remaining notes are on the crystal's structure and ground state.", "Nearly all the compounds of Ra from which the hull is built are copies of like elements' compounds, so a missing competing phase is likelier than usual."], "structure": {"origin_choice": 2, "cell": {"a": 6.13, "c": 12.035}, "sites": [["Ra", "4a", 0, 0.75, 0.125], ["Sr", "4b", 0, 0.25, 0.375], ["F", "16f", 0.2742, 0, 0]], "relaxed_in": "r²SCAN", "starting_structure": "a guess, made by putting other elements into another crystal's structure, with its cell estimated from like compounds, by learned potentials and a fit to DFT's volumes"}, "values": {"band_gap_eV": 8.08, "gap_type": "indirect", "valence_top_at": "zone-boundary point k = (0.5, 0, 0.5)", "conduction_bottom_at": "Γ", "least_direct_gap_eV": 8.38, "least_direct_gap_at": "Γ", "band_gap_with_spin_orbit_eV": 7.89, "least_direct_gap_with_spin_orbit_eV": 8.02}, "ground_state": {"method": "r²SCAN", "program": "dft", "energy_above_hull_meV_per_atom": 28, "band_gap_eV": 6.77, "band_gap_with_spin_orbit_eV": 6.63, "magnetic_order": "none"}, "notes_on_the_results": {"on_the_method": {"known_error": "In our tests on 19 halides to which it gave over 6 eV, HSE06 was 2 eV narrower than the measured gap on average."}}, "run_times": {"this_property": ["HSE06 single point with band energies, 2 runs (12 atoms): 17 s (16 k-points, bands at 1 k-point) and 21 s (3×3×3 k-mesh, bands at 5 k-points) on 16 vCPUs (Intel Xeon).", "HSE06+SOC single point with band energies (12 atoms, 16 k-points, bands at 1 k-point): 2.6 min on 32 vCPUs (Intel Xeon).", "Together these used 93 vCPU-minutes."]}}